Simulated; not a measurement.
{"step": "Rh(acac)3* → Rh(CH3C(O)CHC(CH2)O)(acac)2* + H*", "covered_by": "NH*, 10 in the cell, or 5.6 a nm²", "abbreviations": {"acac": "acetylacetonate, C5H7O2"}, "face": "Rh(211)", "about": "Part of a network of reactions for the thermal atomic layer deposition of Rh on itself. The slab was cut from the crystal at rev-vdW-DF2's lattice (a = 3.811 Å), and is 8.4 Å thick, with its lowest 50% of atoms held. It has (111) terraces three atoms wide, between (100) steps. In rev-vdW-DF2's tests of this slab with Cl, CO and an adatom, a finer k-mesh than the energies' moved an energy of adsorption by up to 0.02 eV (1.3%), a wider cell (where the site was the same) by 0.006 eV (0.4%), and more held layers by 0.03 eV (1.7%), where the percentages are of those energies' mean size. The clean slab has no moment in rev-vdW-DF2, but r²SCAN+rVV10 has a magnetic state that is 2 meV an atom lower, which isn't used.", "method": "Plane-wave PAW DFT in our DFT code. rev-vdW-DF2 made the structures and vibrations, from starts that learned potentials proposed, and r²SCAN+rVV10, optB88-vdW and RPBE are single points on those structures. optB88-vdW is close kin to rev-vdW-DF2, so their agreement shows little. RPBE has no dispersion, so it binds large fragments too weakly, to the slab and to each other. A star marks what is adsorbed. Energies are electronic, with no zero-point energy unless they say so. PET-MAD ran with D3 dispersion. The slab is Rh120, with its lowest 60 atoms held, in a cell of 1.78 nm² by 30 Å, with a dipole correction. Its k-mesh is 2×2 shifted for structures and 2×2 shifted for energies, which are extrapolated from a Gaussian smearing of 0.2 eV. Each energy had a search for lower electronic states. rev-vdW-DF2's also tested for a magnet, and the other methods have spin only where it found one. In a bond or a structure the slab's atoms are marked (s) and the layer's (l), and z is from the slab's highest atom under the layer alone. Atoms count as bonded within 1.22 times the sum of their covalent radii plus 0.1 Å, and hollows of different stacking aren't told apart. Wavenumbers are with the slab held still, so by the reduced mass the stretch of a bond to one of its atoms is too low, by up to about half where that atom is much the lighter. The layer is held still too, so the stretch of a heavy atom's bond to one of its light atoms can be several times too low. The layer's copies are spectators, and whatever the equation names is added to them. Every structure has that same count, which stay whole on the slab but are arranged anew, and its energy is taken against the layer alone, as its own search arranged it, which needn't be the lowest way. What is added can squeeze the spectators into the rest of a small cell, which can cost more than on a wide face at this coverage. Only a metal atom that is added, bare or in a complex, may bond to spectators, and not if one of its ligands is their like. Any other bond to one counts as another species, and so as another step. Whether such a layer would form, or last at a process's temperature, isn't tested here. Each reactant and product is at its lowest found, in a cell of its own with the whole layer. But Rh(acac)3* was sought by landing the free molecule, so a lower form may lie behind a barrier. A path may pass through such a form, and the values still count from the given one.", "the_layer_alone_in_rev-vdW-DF2": {"copies_by_their_bonds": {"N to 3 Rh": 6, "N to 4 Rh": 4}}, "search": "The learned potential PET-MAD began 18 scans and 40 guesses with the bonds half made, tried tops in 112 further arrangements of the spectators, and refined the lowest. DFT tried 3 of its lowest paths, and a lower one may exist. Moves between sites, of the spectators too, are taken to be faster than the step.", "known_errors": ["Against 15 barriers of small molecules on Ru, Rh, Ir and NiAl, derived from measurements (three are those of functionals that match molecular beams, one of them RPBE), the mean absolute error was 0.41 eV (46% of the mean size) in rev-vdW-DF2, 0.50 (55%) in r²SCAN+rVV10, 0.35 (39%) in optB88-vdW and 0.16 (18%) in RPBE. On average rev-vdW-DF2 put the 7 from the gas 0.56 eV (77%) too low, the 5 splittings on the surface 0.29 eV (31%) too low and the 3 recombinations 0.28 eV (22%) too high. In rev-vdW-DF2, 29 differences between them of over 0.2 eV (0.87 on average) were 58% off, and 86% had the right sign. So rev-vdW-DF2 missed our pass mark (0.2 eV and 25%, with differences under 50% off and 85% right in sign). RPBE met it. Trends between faces are barely tested. No measured case had a halogen, a precursor or a large ligand, or was on Mo or a silicide.", "In all 26 whole reactions that were checked against tabulated enthalpies (of metal halides, carbonyls and RuO₄), all four methods put the way from the gaseous precursor to the film too far uphill, by a mean 1.6 to 1.9 eV a molecule (47% to 57% of the mean size). Their spread doesn't show this error, and how it's shared among the steps is unknown.", "That check is of clean faces. Among spectators only two values were checked, water's binding among O on Ru and CO's barrier to burning among O on Rh (with 0.44 of a layer, against the measured 0.5), and the mean absolute error was 0.18 eV (20% of the mean size) in rev-vdW-DF2, 0.33 (37%) in r²SCAN+rVV10, 0.18 (21%) in optB88-vdW and 0.27 (30%) in RPBE. These are too few for a pass.", "A lower arrangement may exist. A fragment that is no step's reactant has seldom had such a start.", "Of 161 random states and tops on covered faces, a search twice as long from another seed found one lower by over 0.1 eV for 29 (18%), by 1.12 eV at most, and only a higher one for 25. It found one for 1 of the 2 that had none.", "In 14 random cases with no spin in the narrower cells, VASP's r²SCAN+rVV10 gave the saddles' heights over their two ends within 0.008 eV of this program's on average (1.0% of their mean size), and 0.04 eV at worst."], "outcome": "The top is a saddle that was converged on DFT's forces, with a negative curvature along its mode. DFT relaxations from its two sides gave the structures before and after it. Those could stop at 0.05 eV/Å, so either may be a shelf and no true minimum.", "top_above_the_reactants_eV": {"covered": {"rev-vdW-DF2": 0.69, "r²SCAN+rVV10": 0.56, "optB88-vdW": 0.74, "RPBE": 1.37, "range": "0.81 eV, 96% of their mean size (0.18 eV without RPBE)"}, "clean": {"rev-vdW-DF2": 0.41, "r²SCAN+rVV10": 0.23, "optB88-vdW": 0.62, "RPBE": 1.32}}, "top_above_the_free_molecule_eV": {"covered": {"rev-vdW-DF2": -0.67, "r²SCAN+rVV10": -1.1, "optB88-vdW": -0.95, "RPBE": 1.67, "range": "2.77 eV, 252% of their mean size (0.43 eV without RPBE)", "signs": "differ, but only by RPBE's"}, "clean": {"rev-vdW-DF2": -2.41, "r²SCAN+rVV10": -3.26, "optB88-vdW": -2.36, "RPBE": 1.34}}, "rise_of_the_top_from_the_clean_face_eV": {"rev-vdW-DF2": 1.74, "r²SCAN+rVV10": 2.16, "optB88-vdW": 1.41, "RPBE": 0.33, "range": "1.83 eV, 130% of their mean size (0.75 eV without RPBE)", "signs": "agree"}, "rates": {"about": "By transition-state theory, at kT/h over the highest in free energy of the top and the two sides, with no tunnelling, diffusion or count of equivalent paths. Where two fragments meet, a constant is per site, and is to be multiplied by both coverages. The adsorbate's atoms vibrate harmonically on a rigid slab, with imaginary modes and those under 50 cm⁻¹ raised to that, which understates the entropy of what is loosely bound. They leave out the layer's own vibrations and the entropy of its arrangements. The products apart have no energy here, so no rise to them is counted.", "°C": [200, 300, 400], "forward": {"rev-vdW-DF2_zero_point_change_to_the_top_eV": -0.15, "rev-vdW-DF2_prefactor_over_the_top_at_300_°C_per_s": "3.7e+11", "log10_rate_constant_per_s": {"rev-vdW-DF2": [5.8, 6.8, 7.5], "r²SCAN+rVV10": [7.2, 8.0, 8.5], "optB88-vdW": [5.3, 6.4, 7.2], "RPBE": [-1.5, 0.8, 2.5], "range": [8.7, 7.2, 6.0], "range_without_RPBE": [1.9, 1.6, 1.3]}}, "from_the_gas": {"about": "Of an ideal gas that is trapped at every collision, and then either leaves or takes this step, on 15 sites a nm². It assumes a free way to where the path begins, which may be a ready hole in the layer, so the real chance may be orders of magnitude lower.", "collisions_per_site_and_s_at_10_Pa": [4000.0, 3700.0, 3400.0], "log10_chance_per_collision_if_the_way_in_is_free": {"rev-vdW-DF2": [-0.1, -0.9, -1.8], "r²SCAN+rVV10": [0.0, 0.0, 0.0], "optB88-vdW": [0.0, 0.0, -0.2], "RPBE": [-24.5, -21.5, -19.4], "range": [24.5, 21.5, 19.4], "range_without_RPBE": [0.1, 0.9, 1.8]}}}, "in_rev-vdW-DF2": {"apart": {"Rh(acac)3*": "no bond to the slab"}, "along_the_path": {"before": {"eV_against_the_top_on_the_structures_mesh": -0.6, "parting_C2–H5_Å": 1.11, "bonded": "no bond to the slab"}, "top": {"eV_against_the_top_on_the_structures_mesh": 0.0, "parting_C2–H5_Å": 1.45, "bonded": "C to 1 Rh; H to 2 Rh"}, "after": {"eV_against_the_top_on_the_structures_mesh": -0.47, "parting_C2–H5_Å": 2.48, "bonded": "C to 1 Rh; H to 2 Rh"}}, "at_the_top": {"bonds_to_the_slab_Å": {"C2–Rh(s)": [2.35], "H5–Rh(s)": [1.72, 1.99]}, "own_bonds_Å": {"C2–C6": 1.48, "Rh1–O7": 2.01, "C6–O7": 1.29, "C6–C8": 1.42, "C8–C10": 1.4, "C10–C11": 1.51, "Rh1–O15": 2.0, "C10–O15": 1.29, "C16–C20": 1.51, "Rh1–O21": 2.01, "C20–O21": 1.28, "C20–C22": 1.41, "C22–C24": 1.41, "C24–C25": 1.5, "Rh1–O29": 2.01, "C24–O29": 1.28, "C30–C34": 1.51, "Rh1–O35": 2.0, "C34–O35": 1.28, "C34–C36": 1.41, "C36–C38": 1.41, "C38–C39": 1.5, "Rh1–O43": 2.02, "C38–O43": 1.29}, "bader_charge_e": -0.25, "bader_charges_e": {"Rh1": 1.43, "C2": -0.12, "C6": 0.72, "O7": -1.06, "C8": -0.06, "C10": 0.73, "C11": 0.03, "O15": -1.04, "C16": 0.02, "C20": 0.75, "O21": -1.04, "C22": -0.07, "C24": 0.73, "C25": -0.01, "O29": -1.06, "C30": 0.02, "C34": 0.76, "O35": -1.04, "C36": -0.07, "C38": 0.73, "C39": -0.01, "O43": -1.06}, "work_function_eV": {"the_layer_alone": 3.9, "with_it": 3.79}, "wavenumbers_cm-1": "844i 7i 27 33 36 46 52 62 67 69 74 81 89 93 98 150 162 168 185 188 192 194 201 208 223 226 259 260 263 266 279 281 330 338 342 346 428 429 434 453 458 464 483 540 544 587 627 629 644 650 655 680 682 686 722 762 769 773 835 922 922 936 938 941 955 986 1001 1004 1009 1011 1012 1014 1015 1016 1016 1064 1072 1181 1192 1192 1251 1252 1256 1314 1339 1346 1347 1348 1380 1388 1396 1401 1405 1412 1418 1419 1420 1421 1424 1430 1446 1454 1489 1501 1505 1510 1523 1535 1570 2779 2865 2933 2953 2954 2955 2963 2967 3010 3012 3015 3015 3030 3049 3051 3052 3055 3092 3092 3105", "to_the_nearest_spectators_Å": ["O29–H(l) 2.18", "H41–H(l) 2.27", "O43–H(l) 2.57"], "structure_Å": "Rh1 0.00 0.00 4.07; C2 0.64 3.55 1.80; H3 0.49 4.61 2.04; H4 1.71 3.34 1.66; H5 0.67 3.45 0.36; C6 0.08 2.61 2.79; O7 0.51 1.40 2.72; C8 -0.84 3.10 3.76; H9 -1.12 4.15 3.65; C10 -1.36 2.43 4.86; C11 -2.30 3.14 5.80; H12 -2.46 4.19 5.51; H13 -3.27 2.62 5.82; H14 -1.89 3.11 6.82; O15 -1.12 1.21 5.21; C16 -1.24 -3.39 6.34; H17 -0.27 -3.92 6.34; H18 -1.35 -2.93 7.33; H19 -2.05 -4.12 6.19; C20 -1.24 -2.32 5.28; O21 -0.30 -1.46 5.42; C22 -2.23 -2.33 4.29; H23 -2.98 -3.12 4.36; C24 -2.43 -1.38 3.27; C25 -3.63 -1.48 2.38; H26 -4.30 -2.31 2.65; H27 -4.20 -0.54 2.37; H28 -3.30 -1.63 1.32; O29 -1.66 -0.39 3.01; C30 3.84 0.72 5.79; H31 3.52 0.76 6.84; H32 3.99 1.75 5.45; H33 4.79 0.18 5.71; C34 2.75 0.07 4.96; O35 1.60 0.59 5.13; C36 3.07 -1.01 4.12; H37 4.10 -1.38 4.18; C38 2.21 -1.71 3.26; C39 2.72 -2.92 2.53; H40 1.94 -3.70 2.52; H41 3.64 -3.31 2.99; H42 2.93 -2.67 1.47; O43 0.99 -1.40 3.01; Rh(s) -1.03 3.27 0.18; Rh(s) 1.12 3.71 -1.56; H(l) -2.22 1.31 1.76; H(l) 5.32 -2.39 1.78; H(l) 1.80 -0.20 0.88"}}, "notes": ["Rh(acac)3* is bound differently on the clean face (C to 1 Rh (×3); O to 1 Rh), so the two faces' values are of unlike states.", "In RPBE the reactant lies above the free molecule at this structure, so barriers and rates from that state mean little there."], "doubts": ["The barrier to getting through the layer from the gas has no estimate here, and may be what limits this step."], "run_times": ["a search for a fragment's layers with the learned potential PET-MAD (200 atoms): 6,459 s on 16 vCPUs (Intel Xeon).", "anneals by molecular dynamics, and relaxations with a learned potential, and not DFT (140 atoms): 82 s on one shared H100.", "relaxations with a learned potential, and not DFT (140 atoms): 1 s on one shared H100.", "rev-vdW-DF2 relaxation of a slab in our DFT code, 4 runs (140 atoms): 157 to 216 s each on 16 vCPUs (AMD EPYC).", "rev-vdW-DF2 single point on a slab in our DFT code, with a search for lower electronic states, 3 runs (140 atoms): 86 to 616 s each on 16 vCPUs (AMD EPYC).", "a search for a fragment's poses with the learned potential PET-MAD (163 atoms): 2,488 s on 16 vCPUs (AMD EPYC).", "a search for a step's saddles with the learned potential PET-MAD, 2 runs (163 to 183 atoms): 1,863 to 6,302 s each on 16 vCPUs (Intel Xeon).", "a search for a fragment's poses among spectators with the learned potential PET-MAD (183 atoms): 1,877 s on 16 vCPUs (AMD EPYC).", "rev-vdW-DF2 search for a saddle and its ends in our DFT code, with the learned potential PET-MAD choosing the steps (183 atoms): 7,959 s on 16 vCPUs (Intel Xeon).", "r²SCAN+rVV10 single point on a slab in our DFT code, with a search for lower electronic states, 2 runs (140 to 183 atoms): 414 to 1,170 s each on 16 vCPUs (AMD EPYC, Intel Xeon).", "optB88-vdW single point on a slab in our DFT code, with a search for lower electronic states, 2 runs (140 to 183 atoms): 131 to 239 s each on 16 vCPUs (AMD EPYC, Intel Xeon).", "RPBE single point on a slab in our DFT code, with a search for lower electronic states, 2 runs (140 to 183 atoms): 122 to 381 s each on 16 vCPUs (Intel Xeon).", "a run of our DFT code that needed more memory (183 atoms): 1,278 s on 16 vCPUs (Intel Xeon).", "rev-vdW-DF2 single point on a slab in our DFT code, with a search for lower electronic states (183 atoms): 347 s on 32 vCPUs (AMD EPYC).", "rev-vdW-DF2 force constants of an adsorbate by finite differences in our DFT code, 8 runs (183 atoms): 1,991 to 7,407 s each on 16 vCPUs (AMD EPYC, Intel Xeon)."]}